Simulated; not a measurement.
{"formula": "ZnN2F2", "space_group": "P-3m1", "property": "band gap", "method": {"name": "HSE06, without phonons or spin–orbit coupling, but for the values that name the coupling", "program": "dft"}, "values": {"band_gap_eV": 7.4, "gap_type": "indirect, but nearly direct", "valence_top_at": "L", "conduction_bottom_at": "A", "least_direct_gap_eV": 7.42, "least_direct_gap_at": "A", "band_gap_with_spin_orbit_eV": 7.36}, "structure": {"cell": {"a": 3.159, "c": 7.86}, "sites": [["Zn", "1a", 0, 0, 0], ["N", "2c", 0, 0, 0.4305], ["F", "2d", "1/3", "2/3", 0.1193]], "relaxed_in": "r²SCAN+rVV10", "starting_structure": "a calculated one from the Alexandria database"}, "ground_state": {"method": "r²SCAN+rVV10", "program": "dft", "energy_above_hull_meV_per_atom": 75, "band_gap_eV": 5.51, "magnetic_order": "none"}, "notes_on_the_results": {"notes": ["The gap with spin–orbit coupling is HSE06's, less the 0.04 eV that the coupling takes from the gap in r²SCAN on this structure.", "The remaining notes are on the crystal's structure and ground state.", "The crystal's relaxation began in space group C2/m with 5 atoms in the primitive cell, and ended within 0.03 Å of the higher symmetry of space group P-3m1."], "on_the_method": {"known_error": "In our tests on 19 halides to which it gave over 6 eV, HSE06 was 2 eV narrower than the measured gap on average."}}, "run_times": {"this_property": ["HSE06 single point (5 atoms, 72 k-points): 5 s on 16 vCPUs (AMD EPYC).", "r²SCAN single point, 2 runs (5 atoms): 6 s (120 k-points) and 7 s (576 k-points) on 4 vCPUs.", "r²SCAN single point with band energies, 2 runs (5 atoms, 120 k-points): 4 s (bands at 24 k-points) and 12 s (bands at 233 k-points) on 4 vCPUs (AMD EPYC).", "r²SCAN+SOC single point with band energies (5 atoms, 120 k-points, with a search for the band edges over many further k-points): 7 s on 16 vCPUs (AMD EPYC).", "Together these used 5.1 vCPU-minutes.", "Of these, the runs added for a study of the band edges with spin–orbit coupling (methods run: r²SCAN, r²SCAN+SOC) used 3.8 vCPU-minutes.", "A calculation may also rest on runs that weren't added for it."]}}